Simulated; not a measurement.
{"material": "amorphous SiO₂/largely crystalline HfO₂ with an oxide layer of 50% La and 50% Na", "family": "dipole layers between amorphous silica and largely crystalline hafnia", "design": {"dopant": "Na", "codopant": "La", "share": 50}, "added_cations_1e14_per_cm2": {"La": 3.63, "Na": 3.63}, "method": "Learned potentials made this structure. NEP89 quenched the two films, and PET-MAD relaxed them, and then, with every mass set to 25 u, melted the middle of the stack at 5000 K, held it at 3200 K for 4.5 ps, cooled it to 1400 K in 9 ps and then to 100 K, and relaxed it. r²SCAN at 500 eV (PAW, Γ point, dipole correction) then relaxed it for up to 12 steps, towards 0.12 eV/Å. Atoms tagged 0 stayed where the potentials put them, and those tagged 2 moved as one body. The undoped stacks' and crystalline oxides' values were calculated beforehand in the DFT code, with the same PAW files. A threshold shift is the vacuum step of a blank, which is the same stack with a layer of HfO₂, less this stack's.", "check_against_measurements": "This method missed its check: for six elements, differences between mean shifts were 0.32 V off, where 0.25 was allowed and predicting no change gives 0.44. That supports a large change's direction, and not its size. The other quantities are unchecked. No measured shift was compared for Na.", "limits": "There is no silicon channel, gate metal or fixed charge, and the layer was put at the interface by hand. The potentials have no explicit long-range electrostatics. PET-MAD's energies favour large dipoles more than r²SCAN's do, so it probably exaggerates differences between layers. The slab's free faces can set its gap. The melt's height is fixed by an assumed volume for each oxide, which the added thickness mostly repeats.", "note": "This is one small glass. Its step scatters from glass to glass by 0.6 to 1.2 V, depending on the layer, so only the mean of many is a prediction. A state's shares are as the DFT code divides it among the atoms, and another division would give other shares.", "zero_of_the_shifts": "The blank only adds HfO₂ to HfO₂, which should shift nothing, yet its vacuum step lies 0.26 ± 0.05 V from that of the stack with no layer, for an unknown cause. So the zero of these shifts is unsure by about that much, and those from the blank were mostly more negative than the measured ones.", "threshold_shift_of_all_cells_V": {"mean": -1.167, "standard_error": 0.083, "cells": 125, "mean_from_the_stack_with_no_layer": -0.897}, "r2SCAN": {"vacuum_step_hafnia_less_silica_eV": -0.988, "slab_gap_eV": 3.911, "highest_filled_state_shares": {"O": 0.95, "Si": 0.0, "Hf": 0.04, "Na": 0.0, "La": 0.01}, "lowest_empty_state_shares": {"O": 0.44, "Si": 0.0, "Hf": 0.54, "Na": 0.0, "La": 0.02}, "threshold_shift_V": -0.103, "largest_force_left_eV_per_angstrom": 0.587, "dopants": {"La": {"effective_coordination_number": 4.72, "oxygen_bond_angstrom": 2.399, "share_of_its_oxygens_on_Si": 0.53, "share_of_its_oxygens_on_Hf": 0.59}, "Na": {"effective_coordination_number": 5.06, "oxygen_bond_angstrom": 2.448, "share_of_its_oxygens_on_Si": 0.65, "share_of_its_oxygens_on_Hf": 0.4}}, "Si_O_Si_bridges": 43, "oxygens_on_one_Si": 11, "O_O_bonds": 0}, "structure_from_the_learned_potentials": {"cell_angstrom": [10.5, 10.5, 29.0], "elements": "O O O Si O O Si Si O O O O O O Si O O Si Si O O O Si O O Si Si Si Si O O O Si Si O O O O O O O O O Si O Si O O O O O O Si Si Si O Si O Si O Si O O Si O Si Si O O O O O O O Hf Hf O O O Hf O O O Hf O Hf Hf O O O O Hf O Hf O O Hf O Hf O Hf O O Hf O Hf O O O O O O Hf O O O O Hf Hf Hf O O O O O Hf O Hf O O O Hf Hf Hf O O Hf O Hf O O O O O Na La La Na O O Na Na La O O O O La O O", "tags": "0101010001001100011110011111000000101000011100110011001110000000111100112121111221111222211111112111122221221222211122112221111212112112212211211111111111111111", "positions_angstrom": [[1.491, 1.993, 8.858], [1.466, 10.128, 13.84], [9.067, 2.102, 5.352], [3.867, 6.363, 14.027], [9.126, 8.83, 7.51], [4.824, 8.332, 10.316], [10.117, 4.784, 8.234], [3.852, 3.66, 6.521], [1.049, 8.034, 7.576], [3.357, 9.298, 12.276], [8.272, 7.332, 5.509], [5.706, 0.946, 8.079], [7.45, 2.139, 9.851], [0.36, 10.116, 9.056], [5.2, 6.271, 7.136], [8.322, 10.027, 5.314], [3.523, 3.583, 8.081], [0.804, 0.928, 9.884], [5.063, 1.269, 13.373], [5.378, 0.399, 14.684], [9.873, 4.788, 9.825], [2.605, 4.09, 5.609], [10.39, 8.672, 8.512], [1.632, 0.514, 11.215], [9.138, 6.251, 11.733], [8.621, 2.034, 11.06], [7.104, 10.157, 11.602], [9.497, 7.876, 11.422], [1.323, 4.971, 5.983], [8.034, 4.657, 5.706], [4.728, 7.453, 6.13], [4.507, 6.543, 8.583], [7.152, 0.854, 8.83], [3.943, 8.838, 6.426], [0.22, 8.161, 12.395], [4.949, 4.838, 6.431], [2.22, 4.188, 10.336], [9.481, 3.463, 7.53], [6.614, 1.457, 5.633], [8.233, 0.871, 7.611], [0.058, 4.29, 5.244], [7.081, 10.134, 9.896], [3.397, 1.231, 13.135], [3.693, 7.81, 9.235], [1.112, 4.947, 7.611], [1.286, 8.006, 5.964], [10.012, 1.76, 10.371], [3.917, 2.25, 10.204], [4.82, 10.1, 5.999], [6.773, 6.34, 7.397], [8.557, 3.535, 11.72], [9.933, 7.801, 9.819], [9.26, 3.594, 5.912], [5.319, 1.043, 6.489], [2.742, 2.995, 9.384], [2.741, 5.423, 13.361], [2.376, 0.061, 12.595], [9.29, 6.03, 7.594], [9.034, 8.709, 5.885], [0.013, 8.662, 5.236], [8.076, 6.075, 6.513], [2.578, 8.879, 5.575], [1.52, 6.485, 5.486], [8.101, 0.973, 5.988], [3.399, 7.444, 15.147], [4.675, 8.472, 11.932], [8.57, 4.973, 10.865], [4.604, 7.041, 12.686], [3.565, 8.89, 8.004], [4.25, 2.17, 6.093], [5.335, 2.881, 13.433], [8.268, 0.801, 12.032], [6.939, 5.413, 23.058], [1.045, 9.154, 16.331], [4.227, 5.65, 23.158], [4.866, 9.063, 19.296], [7.458, 3.976, 19.949], [1.099, 10.2, 19.717], [0.109, 6.658, 14.718], [4.344, 1.747, 23.197], [8.251, 0.298, 23.2], [3.403, 1.939, 17.52], [0.262, 1.569, 17.861], [4.931, 6.401, 16.751], [10.277, 4.107, 18.004], [7.008, 7.34, 22.372], [1.445, 3.606, 21.589], [5.305, 7.363, 23.591], [0.025, 3.53, 23.177], [4.777, 3.424, 19.647], [2.268, 6.323, 20.1], [9.927, 0.658, 19.332], [0.864, 6.611, 17.48], [1.123, 8.58, 18.226], [8.487, 1.203, 20.756], [1.899, 3.889, 19.553], [9.601, 9.12, 22.993], [8.849, 6.084, 18.567], [3.858, 5.228, 19.404], [6.369, 5.196, 17.267], [0.129, 8.634, 14.56], [8.067, 8.098, 23.764], [8.354, 6.223, 21.227], [9.217, 5.15, 22.752], [5.734, 1.997, 21.764], [1.684, 2.931, 17.657], [2.758, 2.157, 22.116], [4.937, 5.437, 21.343], [6.897, 8.562, 18.842], [2.373, 5.063, 22.595], [3.022, 0.039, 23.357], [8.526, 9.054, 21.283], [6.429, 3.919, 21.61], [8.228, 8.8, 11.605], [3.462, 9.544, 20.976], [0.121, 7.545, 19.873], [10.3, 6.81, 23.238], [4.216, 8.977, 22.827], [0.01, 5.229, 16.066], [8.562, 7.768, 19.576], [4.674, 3.697, 23.672], [5.535, 0.058, 23.318], [8.062, 3.337, 22.656], [6.931, 2.369, 17.609], [8.788, 9.052, 14.971], [7.915, 4.239, 17.974], [5.121, 10.327, 17.612], [9.428, 1.842, 22.534], [5.774, 0.413, 19.888], [0.249, 0.392, 23.145], [4.793, 6.963, 18.849], [5.243, 1.832, 18.509], [6.871, 0.157, 21.692], [0.402, 5.601, 19.16], [5.839, 8.119, 16.131], [2.92, 7.39, 23.053], [1.73, 0.261, 21.624], [9.411, 9.415, 18.419], [1.337, 6.868, 21.846], [5.842, 8.811, 21.424], [0.405, 1.86, 20.983], [0.08, 5.117, 21.181], [0.879, 8.836, 21.96], [3.482, 5.07, 17.486], [7.06, 7.71, 14.058], [1.496, 5.943, 11.516], [7.274, 9.733, 16.692], [6.622, 3.892, 15.122], [5.838, 0.905, 11.932], [3.068, 8.857, 18.164], [6.907, 7.46, 9.591], [3.213, 3.499, 14.545], [3.549, 9.729, 15.921], [7.099, 5.205, 10.345], [8.697, 4.527, 15.988], [6.085, 9.087, 12.416], [4.997, 5.51, 14.831], [5.487, 3.377, 11.149], [1.361, 3.764, 15.879], [2.408, 7.385, 10.043]]}, "structure_after_r2SCAN": {"cell_angstrom": [10.5, 10.5, 29.0], "elements": "O O O Si O O Si Si O O O O O O Si O O Si Si O O O Si O O Si Si Si Si O O O Si Si O O O O O O O O O Si O Si O O O O O O Si Si Si O Si O Si O Si O O Si O Si Si O O O O O O O Hf Hf O O O Hf O O O Hf O Hf Hf O O O O Hf O Hf O O Hf O Hf O Hf O O Hf O Hf O O O O O O Hf O O O O Hf Hf Hf O O O O O Hf O Hf O O O Hf Hf Hf O O Hf O Hf O O O O O Na La La Na O O Na Na La O O O O La O O", "tags": "0101010001001100011110011111000000101000011100110011001110000000111100112121111221111222211111112111122221221222211122112221111212112112212211211111111111111111", "positions_angstrom": [[1.491, 1.993, 8.858], [1.538, 10.096, 13.606], [9.067, 2.102, 5.352], [4.432, 6.029, 13.564], [9.126, 8.83, 7.51], [4.877, 8.488, 10.146], [10.117, 4.784, 8.234], [3.852, 3.66, 6.521], [1.049, 8.034, 7.576], [3.598, 9.206, 12.386], [8.272, 7.332, 5.509], [5.706, 0.946, 8.079], [7.51, 2.125, 9.829], [0.344, 10.097, 9.108], [5.2, 6.271, 7.136], [8.322, 10.027, 5.314], [3.523, 3.583, 8.081], [0.851, 0.91, 9.905], [5.315, 1.1, 13.118], [5.801, 0.241, 14.388], [9.855, 4.784, 9.821], [2.605, 4.09, 5.609], [10.39, 8.672, 8.512], [1.893, 0.459, 11.078], [9.091, 6.298, 11.745], [8.616, 2.041, 11.074], [7.238, 10.057, 11.51], [9.634, 7.842, 11.318], [1.323, 4.971, 5.983], [8.034, 4.657, 5.706], [4.728, 7.453, 6.13], [4.507, 6.543, 8.583], [7.152, 0.854, 8.83], [3.943, 8.838, 6.426], [0.496, 8.047, 12.113], [4.949, 4.838, 6.431], [2.191, 4.216, 10.274], [9.481, 3.463, 7.53], [6.614, 1.457, 5.633], [8.233, 0.871, 7.611], [0.058, 4.29, 5.244], [7.252, 10.06, 9.802], [3.627, 1.116, 13.123], [3.704, 7.829, 9.216], [1.112, 4.947, 7.611], [1.286, 8.006, 5.964], [10.092, 1.694, 10.556], [3.937, 2.341, 10.233], [4.82, 10.1, 5.999], [6.773, 6.34, 7.397], [8.58, 3.562, 11.725], [9.903, 7.699, 9.711], [9.26, 3.594, 5.912], [5.319, 1.043, 6.489], [2.735, 2.996, 9.377], [3.589, 4.784, 12.91], [2.581, 0.023, 12.482], [9.29, 6.03, 7.594], [9.034, 8.709, 5.885], [0.013, 8.662, 5.236], [8.076, 6.075, 6.513], [2.578, 8.879, 5.575], [1.52, 6.485, 5.486], [8.101, 0.973, 5.988], [3.837, 6.954, 14.734], [4.854, 8.421, 11.751], [8.581, 4.987, 10.863], [4.638, 6.874, 12.171], [3.565, 8.89, 8.004], [4.25, 2.17, 6.093], [5.706, 2.673, 13.171], [8.164, 0.871, 12.084], [7.428, 5.128, 22.448], [1.58, 8.823, 15.904], [4.716, 5.365, 22.548], [5.376, 8.781, 18.736], [7.921, 3.674, 19.313], [1.622, 9.92, 19.096], [0.87, 6.335, 14.062], [4.833, 1.462, 22.587], [8.74, 0.013, 22.59], [3.808, 1.69, 16.97], [0.593, 1.212, 17.239], [5.503, 6.182, 16.241], [10.702, 3.766, 17.441], [7.498, 7.055, 21.761], [1.934, 3.321, 20.978], [5.794, 7.078, 22.981], [0.514, 3.245, 22.567], [5.228, 3.134, 19.075], [2.735, 6.065, 19.452], [10.38, 0.303, 18.76], [1.35, 6.275, 16.914], [1.678, 8.226, 17.764], [8.973, 0.918, 20.156], [2.363, 3.614, 18.923], [10.09, 8.835, 22.383], [9.317, 5.785, 17.962], [4.337, 4.933, 18.794], [6.951, 4.932, 16.606], [0.556, 8.379, 14.205], [8.557, 7.813, 23.154], [8.843, 5.938, 20.617], [9.706, 4.864, 22.141], [6.223, 1.711, 21.154], [2.023, 2.55, 17.108], [3.247, 1.871, 21.506], [5.426, 5.152, 20.733], [7.376, 8.319, 18.214], [2.862, 4.777, 21.985], [3.511, -0.246, 22.747], [9.015, 8.768, 20.672], [6.918, 3.633, 20.999], [8.579, 8.978, 11.589], [3.957, 9.272, 20.372], [0.571, 7.223, 19.321], [10.789, 6.524, 22.627], [4.706, 8.692, 22.217], [0.557, 4.958, 15.484], [9.027, 7.482, 18.949], [5.163, 3.412, 23.062], [6.024, -0.228, 22.707], [8.551, 3.052, 22.046], [7.374, 2.05, 16.981], [9.224, 8.566, 14.719], [8.426, 3.915, 17.352], [5.497, 10.099, 17.112], [9.918, 1.557, 21.924], [6.297, 0.15, 19.29], [0.738, 0.107, 22.535], [5.361, 6.64, 18.3], [5.691, 1.571, 17.932], [7.36, -0.128, 21.082], [0.827, 5.283, 18.578], [6.166, 8.009, 15.586], [3.409, 7.105, 22.443], [2.22, -0.025, 21.014], [9.901, 9.082, 17.855], [1.826, 6.582, 21.236], [6.331, 8.526, 20.814], [0.9, 1.571, 20.36], [0.568, 4.82, 20.585], [1.368, 8.551, 21.35], [4.114, 4.796, 16.842], [7.536, 7.245, 13.676], [1.765, 5.893, 11.65], [7.658, 9.624, 16.128], [7.337, 3.731, 14.372], [5.789, 0.496, 11.68], [3.609, 8.458, 17.633], [7.026, 7.526, 9.484], [3.967, 3.263, 14.722], [4.029, 9.394, 15.422], [7.11, 5.247, 10.334], [9.258, 4.287, 15.362], [6.36, 8.747, 12.226], [5.825, 5.48, 14.143], [5.205, 3.82, 11.227], [1.834, 3.458, 15.367], [2.461, 7.388, 10.064]]}, "run_times": ["melt and quench of 2 cells with the learned potential PET-MAD, 64 runs (160 atoms): 2,275 to 6,032 s each on 4 vCPUs (AMD EPYC, Intel Xeon).", "r²SCAN relaxation, 125 runs (160 atoms): 146 to 963 s each on 16 vCPUs (AMD EPYC, Intel Xeon).", "HSE06 single point, 4 runs (160 atoms): 442 to 851 s each on 16 vCPUs (AMD EPYC, Intel Xeon)."]}